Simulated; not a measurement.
{"formula": "MnSc2S4", "space_group": "C2/m", "property": "band gap and magnetic moments under pressure", "method": {"name": "r²SCAN, from cells of slightly less and more volume with the shape and atoms relaxed, at 0 K", "program": "dft", "known_error": "In our tests of r²SCAN on nine mostly stiff crystals without moments, the gap's dE/d ln V was on average 1.0 eV from the measured one and its dE/dP 7 meV per GPa, though a soft crystal's error per GPa can be many times that, and those tests say nothing of a magnet's slopes."}, "notes": ["The remaining notes are on the crystal's structure and ground state.", "A non-collinear magnetic order, of which none was calculated, may be lower.", "r²SCAN can choose the wrong magnetic order, or give one to a crystal that really has none."], "caution": "The crystal's structure or ground state is in some doubt; see the notes after the results.", "values": {"gap_slope_with_pressure_meV_per_GPa": -63.1, "gap_slope_with_log_volume_eV": 4.13, "least_direct_gap_slope_with_log_volume_eV": 4.13, "log_moment_slope_with_log_volume": 0.12, "hydrostatic_bulk_modulus_GPa": 65.3}, "structure": {"cell": {"a": 13.565, "b": 3.679, "c": 6.418, "beta": 117.73}, "sites": [["Mn", "2a", 0, 0, 0], ["Sc", "4i", 0.2681, 0, 0.2779], ["S", "4i", 0.1241, 0, 0.4402], ["S", "4i", 0.3662, 0, 0.0175]], "relaxed_in": "r²SCAN", "starting_structure": "a calculated one from the Alexandria database"}, "ground_state": {"method": "r²SCAN", "program": "dft", "energy_above_hull_meV_per_atom": 35, "band_gap_eV": 1.31, "magnetic_order": "antiferromagnetic"}, "notes_on_the_results": {"notes": ["With 2% less and more volume (steps of 0.02 in ln V), and the shape and atoms relaxed, in the same magnetic order, the pressure changes by +1.36 and −1.25 GPa, which is a bulk modulus of 65.3 GPa. Each 1% of volume changes a by 0.46%, b by 0.30% and c by 0.28%, and the angles too.", "The r²SCAN gap changes by −88 meV when squeezed and by +77 meV when stretched, so dE/d ln V is 4.13 eV and dE/dP is −63.1 meV per GPa.", "The gap stays direct, so the least direct gap has nearly the same slope.", "The integral of the spin density's size, which is 0.70 μB per atom, changes by −0.25% when squeezed and by +0.23% when stretched, so d ln m/d ln V is 0.12.", "The remaining notes are on the crystal's structure and ground state.", "The crystal lies 35 meV per atom above another structure of this formula, a measured one (COD 1532031) in space group Fd-3m.", "Without a U, the gap in r²SCAN of a compound with moments on an open d shell can be several times too narrow."]}, "run_times": {"this_property": ["r²SCAN relaxation in a fixed cell, 7 runs (14 atoms, 150 k-points, spin-polarised): from 12 s (1 step) to 30 s (5 steps) on 16 vCPUs (AMD EPYC), summing to 2.5 min.", "r²SCAN single point with band energies, 3 runs (14 atoms, 150 k-points, bands at 42 k-points, spin-polarised): 13 to 20 s each on 16 vCPUs (AMD EPYC), summing to 47 s.", "Together these used 53 vCPU-minutes."]}}